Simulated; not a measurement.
{"formula": "La2Ta3O8S2", "space_group": "Pnnm", "property": "point defect", "of": {"defect": "O vacancy", "site": ["O", "4g", 0.1332, 0.554, 0]}, "method": {"name": "r²SCAN supercell at one k-point, searched from several starting structures in PBEsol, corrected for its size, and set against HSE06's band edges", "program": "VASP 6.6.1, with our DFT code for the band edges and the permittivity, and pydefect 0.10.1 for the correction", "known_error": "Seven anion vacancies' levels were 0.6 eV from measured ones on average; formation energies were 0.5 eV off for Schottky and Frenkel pairs, nearly all in halides, and a like calculation of neutral oxygen vacancies was 0.8 eV off."}, "notes": ["O₂ is taken as no richer than at 1000 K and 1 bar, and all else is at 0 K.", "Each charge's spin was chosen at a k-point that splits degenerate levels, and in PBEsol unless another came close there, so a higher one may be the true one.", "The remaining notes are on the crystal's structure and ground state.", "The gap in r²SCAN is typically 20 to 30% too narrow, by our tests."], "caution": "Some of these results are doubtful; see the notes after them.", "values": {"host_band_gap_eV": 1.8, "stable_charges": [0], "further_charges_may_be_stable": true, "transition_levels": [], "formation_energy_with_fermi_level_at_valence_band_top_eV": {"0": 1.86}, "formation_energy_with_fermi_level_in_mid_gap_eV": 1.86, "growth_for_these_energies": {"favours_the_defect": "most", "chemical_potentials_from_elements_at_0_K_eV": {"O": -4.4}, "in_equilibrium_with": ["solid LaTaO₄ from the Materials Project", "solid La₈Ta₇S₂₂ (structure by analogy)", "solid Ta₃S₂ from the Materials Project"]}, "opposite_growth": {"chemical_potentials_from_elements_at_0_K_eV": {"O": -3.11}, "in_equilibrium_with": ["solid LaTa₃O₉ (structure by analogy)", "solid La₂S₃ from the Materials Project", "solid LaTa₇O₁₉ from the Materials Project"], "adds_to_formation_energy_eV": 1.28}}, "structure": {"cell": {"a": 9.893, "b": 11.83, "c": 7.657}, "sites": [["La", "4g", 0.2055, 0.3353, 0], ["La", "4g", 0.2713, 0.8449, 0], ["Ta", "4e", 0, 0, 0.287], ["Ta", "8h", 0.1365, 0.5809, 0.2502], ["O", "4g", 0.1332, 0.554, 0], ["O", "4g", 0.3493, 0.0498, 0], ["O", "8h", 0.0558, 0.3976, 0.2559], ["O", "8h", 0.1969, 0.9756, 0.2656], ["O", "8h", 0.2129, 0.7226, 0.25], ["S", "4g", 0.0195, 0.1327, 0], ["S", "4g", 0.4822, 0.6536, 0]], "relaxed_in": "r²SCAN", "starting_structure": "a calculated one from the Materials Project"}, "ground_state": {"method": "r²SCAN", "program": "our DFT code", "energy_above_hull_meV_per_atom": 0, "magnetic_order": "none"}, "notes_on_the_results": {"notes": ["Charges from +2 to −4 were calculated, in a supercell of 120 atoms whose images lie 12.5 Å apart. There, at one mean-value k-point, away from Γ, VASP relaxed 19 defect structures with PBEsol, and then, with r²SCAN, the best at each charge that the defect held. A relaxation stops, often at its first step in the second functional, once it is predicted to gain under 4 meV more in the first or 8 meV in the second, and that gain is counted. One that runs out of steps may have up to 50 meV left. The size correction (after Kumagai and Oba) uses a static permittivity of 17 to 29 by axis. Of three sites it is on the one that is lowest at a charge of 0, by 0.16 and 0.56 eV in PBEsol. Its other charges were started only there, and on another site its levels may differ. Of the five sites that O has, only three were calculated.", "Aligned by the mean electrostatic potential, HSE06's valence-band top lies 0.32 eV below r²SCAN's, and its conduction-band bottom 0.32 eV above r²SCAN's, whose gap is 1.16 eV with the supercell's settings. These values leave out spin–orbit coupling, which narrows the ground state's gap by 0.02 eV. Unless it is said below, a deep level stays put while those edges move, so its depth changes by that edge's shift.", "At a charge of 0, its 2 nearest Ta (at first 1.94 Å away) move about 0.05 Å inwards. At a charge of −2, its 2 nearest Ta (at first 1.94 Å away) move about 0.4 Å inwards. At a charge of −3, with one unpaired electron and 70% of the atoms' spin on two Ta, its 2 nearest Ta (at first 1.94 Å away) move about 0.45 Å inwards. At a charge of −4, its 2 nearest Ta (at first 1.94 Å away) move about 0.5 Å inwards.", "The following capture's numbers are only for information, and aren't settled, since the energy of one of its two charges isn't. At a charge of −2 the defect can capture a hole from the valence-band top, which frees 1.20 eV. The atoms then move, by 4.1 amu^½ Å in mass-weighted distance, and give 0.61 eV to phonons, so the emission peaks at 0.59 eV. Of that relaxation, 0.20 eV is the correction for the cell's size, mostly for the ions' polarisation beyond it. The motion and its forces are only those within the cell. By the forces that set off that motion, the phonons' mean energy is 51 meV, and so the Huang–Rhys factor is 12. That makes the band 0.41 eV wide at half its height in the cold, and 0.48 eV at 300 K. The two states' parabolas cross 0.14 eV up, which is the classical barrier to capture without light. Any error in HSE06's gap passes into these energies. This capture is at the level (−1/−2), 1.20 eV above the valence-band top and 0.61 eV below the conduction-band bottom. That isn't among the levels above, since the state at a charge of −1 misses being stable by 0.03 eV where it comes nearest. In that state, with one unpaired electron and 59% of the atoms' spin on two Ta, its 2 nearest Ta (at first 1.94 Å away) move about 0.2 Å inwards.", "The spin isn't settled, since with two unpaired electrons the charge of −2 lies only about 0.08 eV higher than with none.", "These further numbers aren't settled. A state at a charge of +2 isn't counted, since a carrier is too loosely held for this method to be trusted on its energy. If it is counted, then by r²SCAN's own states, at +2, 0, −1, −2, −3 and −4, (+2/0) lies 0.13 eV above the valence-band top. A carrier in a wide orbital is counted from its band edge there, and moves with it from r²SCAN to HSE06. The energy of so spread a hole depends on the cell. At its one k-point, the perfect crystal's highest filled level lies 0.02 eV below the valence-band top.", "At a charge of −2, but for the move of the conduction-band bottom to HSE06's, electrons are bound hardly more deeply than in the perfect crystal, if at all, and may lie on the host. So that charge isn't counted. A separate search, for the crystal's doping limits, found this defect lower, with a formation energy at the valence-band top of 0.25 eV at a charge of +4 and 1.11 eV at +2, though perhaps on another site. So a stable charge or a level may be missing or wrong here. Whether a charge more negative than 0 is stable isn't known, since that turns on an energy that this method can't give.", "These numbers aren't settled, and are only for information. With the Fermi level at the valence-band top, the formation energy came out at 3.11 eV at a charge of −1, 4.31 eV at −2, 5.60 eV at −3 and 7.32 eV at −4. Counted from the valence-band top, the runs put the level (0/−2) at 1.22 eV, the level (−2/−3) at 1.29 eV and the level (−3/−4) at 1.72 eV."]}, "run_times": {"this_property": ["Our DFT code, r²SCAN single point (60 atoms, 12 k-points): 35 s on 4 vCPUs (AMD EPYC).", "Our DFT code, HSE06 single point with band energies (60 atoms, 12 k-points, bands at 2 k-points): 12 min on 32 vCPUs (AMD EPYC).", "Our DFT code, r²SCAN single point with band energies (60 atoms, 24 k-points, bands at 4 k-points): 19 s on 16 vCPUs (AMD EPYC).", "Our DFT code, r²SCAN DFPT Γ-point phonons, permittivity and Born charges with their ground state (60 atoms, 24 k-points, further k-points of its own for the field's response): 13 min on 16 vCPUs (Intel Xeon).", "pydefect, finite-size charge corrections, 23 runs: 2 to 5 s each on 4 vCPUs, summing to 63 s.", "Its runs, timed or not, include those on the perfect crystal, and any on an element, but not those behind its hull of competing phases."]}}